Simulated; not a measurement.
{"formula": "RaHf(AsO4)2", "space_group": "C2/m", "property": "spin–orbit splittings at the band edges", "method": {"name": "r²SCAN with spin–orbit coupling", "program": "dft", "known_error": "In our tests on 11 semiconductors with no atom heavier than tellurium, r²SCAN's split-off energies were typically 5% under the measured ones (in Carrier and Wei, arXiv:cond-mat/0403409), while its gaps are usually too narrow, and its spin splittings have had only one test against measurement (Sakano et al., arXiv:1205.3005)."}, "notes": ["The bands, and so the gap, were made self-consistent with spin–orbit coupling, with no atom moved.", "The crystal has an inversion, which with time reversal keeps every level twofold, so no band's spins are split.", "Coordinates of k are in the reciprocal axes of the conventional cell.", "The remaining notes are on the crystal's structure and ground state.", "Nearly all the compounds of Ra from which the hull is built are copies of like elements' compounds, so a missing competing phase is likelier than usual.", "The gap in r²SCAN is typically 20 to 30% too narrow, by our tests."], "structure": {"cell": {"a": 8.72, "b": 5.567, "c": 8.158, "beta": 93.85}, "sites": [["Ra", "2a", 0, 0, 0], ["Hf", "2c", 0, 0, 0.5], ["As", "4i", 0.368, 0, 0.7114], ["O", "4i", 0.2295, 0, 0.5588], ["O", "4i", 0.3117, 0, 0.9018], ["O", "8j", 0.0216, 0.2528, 0.3141]], "relaxed_in": "r²SCAN", "starting_structure": "a guess, made by putting other elements into another crystal's structure, with its cell estimated from like compounds, by learned potentials and a fit to DFT's volumes"}, "values": {"r²SCAN_gap_without_the_coupling_eV": 4.85, "r²SCAN_gap_with_the_coupling_eV": 4.85, "valence_top_at": "zone-boundary point k = (1, 0, 0)", "conduction_bottom_at": "Γ", "valence_spin_splitting_meV": 0, "valence_spin_splitting_coefficient_α_eV_Å": 0, "conduction_spin_splitting_meV": 0, "conduction_spin_splitting_coefficient_α_eV_Å": 0}, "ground_state": {"method": "r²SCAN", "program": "dft", "energy_above_hull_meV_per_atom": 0, "magnetic_order": "none"}, "notes_on_the_results": {"notes": ["Without the coupling, neither edge is a threefold level that lies clear of the other bands, so no split-off energy is given."]}, "run_times": {"this_property": ["r²SCAN+SOC single point with band energies (12 atoms, 48 k-points, with a search for the band edges over many further k-points): 5.2 min on 16 vCPUs (Intel Xeon)."]}}